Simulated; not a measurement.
{"formula": "Tl3Cu2PdBr8", "space_group": "P-3m1", "property": "relaxed structure and formation energy", "method": {"name": "r²SCAN+U+rVV10 (U = 3 eV on Cu)", "program": "our DFT code", "known_error": "On oxides, oxysalts and halides of mono- and divalent Cu in our tests, each left out of the fit of its elements' energies, it missed measured formation enthalpies by 0.02 eV per atom on average. Its competing phases and elements may have used any of our builds. Put on one zero, their energies agreed within 0.13 meV per atom in nine of ten, but about one magnetic run in fifty ended in another state."}, "notes": ["A learned potential took the relaxation's first steps, and DFT finished it. No distortion of lower symmetry was looked for, except any that an order of spins or orbitals brings, so the crystal may be unstable against one.", "The values with spin–orbit coupling rest on a further run, with no atom moved and the spins started along c. All the others leave it out. In our tests on six compounds, our DFT code and VASP differed by 0.01 eV per atom on average in the coupling's effect on the formation energy.", "The hull is built from a list of measured and predicted phases of these elements, in the same method. Most of those were relaxed by a learned potential and then loosely by DFT, which in a few left the potential's cell as it was.", "The energies of the metals with a U, and of O₂, F₂ and Cl₂, each have a shift that is fitted to measured formation enthalpies.", "The states at the Fermi level are averaged over about 0.1 eV.", "A label such as Tl1 counts that element's sites, in the structure's order.", "Our list of phases has no other structure of this formula, so none was compared.", "r²SCAN+U+rVV10 can choose the wrong magnetic order, or give one to a crystal that really has none."], "caution": "Some of these results are doubtful; see the notes after them.", "values": {"formation_energy_eV_per_atom": -0.61, "energy_above_hull_meV_per_atom": 66, "band_gap_eV": 0.0, "states_at_fermi_level_per_eV_per_atom": 0.25, "unenhanced_sommerfeld_coefficient_mJ_per_K2_per_mol_of_atoms": 0.59, "density_g_per_cm3": 6.03, "volume_Å3_per_atom": 29.23, "magnetic_order": "ferromagnetic", "kind_of_order_is_decided_in_this_method": false, "net_moment_μB_per_formula_unit": 0.62, "formation_energy_with_spin_orbit_eV_per_atom": -0.568, "band_gap_with_spin_orbit_eV": 0.0, "dimensions_of_bonding": 3, "is_polar": false, "nearest_neighbours_Å": {"Cu–Br": 2.28, "Pd–Br": 2.58, "Tl–Br": 3.08}, "neighbours": {"Tl1": "12 Br (6 at 3.62 and 6 at 4.16 Å)", "Tl2": "10 Br (1 at 3.08, 3 at 3.40 and 6 at 3.62 Å)", "Cu": "4 Br (1 at 2.28 and 3 at 2.43 Å) [CuBr₄ tetrahedron, angles 98 to 120°]", "Pd": "6 Br at 2.58 Å [PdBr₆ octahedron, angles 85 to 95°]", "Br1": "1 Cu at 2.28 Å and 4 Tl (1 at 3.08 and 3 at 4.16 Å)", "Br2": "1 Cu at 2.43 Å, 1 Pd at 2.58 Å (Cu–Br–Pd 171°) and 4 Tl (1 at 3.40 and 3 at 3.62 Å)"}, "shortest_distances_of_other_pairs_Å": {"Tl–Cu": 3.87}, "lowest_mixture_of_other_formulas": [{"formula": "Tl2CuBr3", "space_group": "Pnnm", "share_of_atoms": 0.49, "formation_energy_eV_per_atom": -0.819, "structure_is_by_analogy": true}, {"formula": "Tl2PdBr6", "space_group": "Fm-3m", "share_of_atoms": 0.23, "formation_energy_eV_per_atom": -0.652, "structure_is_from": "Alexandria"}, {"formula": "Cu3Br4", "space_group": "P-43m", "share_of_atoms": 0.143, "formation_energy_eV_per_atom": -0.489, "structure_is_from": "OQMD"}, {"formula": "PdBr2", "space_group": "P2_1/c", "share_of_atoms": 0.138, "formation_energy_eV_per_atom": -0.4, "structure_is_by_analogy": true}], "energy_above_that_mixture_meV_per_atom": 66}, "structure": {"cell": {"a": 7.154, "c": 9.234}, "sites": [["Tl", "1a", 0, 0, 0], ["Tl", "2d", "1/3", "2/3", 0.3852], ["Cu", "2d", "1/3", "2/3", 0.8047], ["Pd", "1b", 0, 0, 0.5], ["Br", "2d", "1/3", "2/3", 0.0518], ["Br", "6i", 0.1626, 0.8374, 0.6741]], "relaxed_in": "r²SCAN+U+rVV10 (U = 3 eV on Cu)", "before_relaxation": {"source": "a calculated one from the Alexandria database", "space_group": "P-3m1", "cell": {"a": 7.394, "c": 9.373}, "sites": [["Tl", "1a", 0, 0, 0], ["Tl", "2d", "1/3", "2/3", 0.3795], ["Cu", "2d", "1/3", "2/3", 0.7948], ["Pd", "1b", 0, 0, 0.5], ["Br", "2d", "1/3", "2/3", 0.0407], ["Br", "6i", 0.1633, 0.8367, 0.6713]]}}, "notes_on_the_results": {"notes": ["Through its 12 Br, Tl1 shares faces with 6 Tl and 2 Pd, edges with 6 Tl and 6 Cu, and corners with 6 Tl. Through its 10 Br, Tl2 shares faces with 6 Tl, 1 Cu and 3 Pd, edges with 3 Cu, and corners with 9 Tl and 1 Cu. Through its 4 Br, Cu shares a face with 1 Tl, edges with 6 Tl, and corners with 1 Tl and 3 Pd. Through its 6 Br, Pd shares faces with 8 Tl, and corners with 6 Cu.", "The formation energy is relative to hcp Tl, Cu's fitted energy, fcc Pd (ferromagnetic in r²SCAN+rVV10, unlike the real metal; the moments lower that metal by about 10 meV per Pd atom) and solid Br₂.", "The magnetic order is undecided, since the lowest states are too close to rank with confidence.", "Occupations of the d shells' natural orbitals, out of 1 for each spin, with U = 3 eV on Cu: Cu, majority 1.00 × 2, 0.99, 0.96 × 2 and minority 1.00 × 2, 0.97, 0.96 × 2.", "Its states at the Fermi level have no value with spin–orbit coupling, since the ground state and the further runs with it and without it don't all have the same net moment, which may or may not be the coupling's doing.", "The crystal comes out as a metal with its U, which suits insulators: a U favours moments, and an order of charges or orbitals that would open a gap can be missed."]}, "run_times": {"relaxation_and_ground_state": ["The learned potential PET-MAD, first guess at the structure, which DFT may not use (14 atoms): 13 s on 4 vCPUs (AMD EPYC).", "Our DFT code, r²SCAN+U+rVV10 single point, 6 runs (14 atoms): from 15 s (4×4×4 k-mesh, light settings) to 33 s (4×4×4 k-mesh, spin-polarised, light settings) on 4 vCPUs (Intel Xeon), summing to 2.5 min.", "Our DFT code, r²SCAN+U+rVV10 single point, 7 runs (spin-polarised, light settings): from 10 s (14 atoms, 36 k-points) to 70 s (56 atoms, 16 k-points) on 16 vCPUs (Intel Xeon), summing to 3.6 min.", "Our DFT code, r²SCAN+U+rVV10 relaxation, 5 runs (spin-polarised): from 23 s (14 atoms, 100 k-points, 10 steps) to 2.2 min (28 atoms, 144 k-points, 5 steps) on 16 vCPUs, summing to 6.6 min.", "Our DFT code, r²SCAN+U+rVV10 single point with band energies, 2 runs (14 atoms, 288 k-points, spin-polarised): 31 s (bands at 74 k-points) and 37 s (bands at 20 k-points) on 16 vCPUs (Intel Xeon).", "Our DFT code, r²SCAN+U+rVV10 single point with density of states (14 atoms, 4×4×4 k-mesh, 8×8×8 k-mesh for the density of states, spin-polarised): 20 s on 16 vCPUs (Intel Xeon).", "Our DFT code, r²SCAN+U+rVV10+SOC single point with density of states (14 atoms, 4×4×4 k-mesh, 8×8×8 k-mesh for the density of states): 74 s on 16 vCPUs (Intel Xeon).", "Together these used 3.6 vCPU-hours."]}}